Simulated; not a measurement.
{"formula": "YGa", "space_group": "Cmcm", "property": "a structure, formation energy and energy above competing phases from up to four learned potentials", "method": {"name": "a look by learned potentials, starting from the crystal as relaxed in r²SCAN", "program": "UPET 0.3.1; MACE 0.3.16; ASE 3.30", "run_in": "the learned potential PET-OMATPES", "as_run": ["Learned potentials relaxed the crystal again, with its symmetry kept, so the structure and all values here come from their relaxations and not from DFT's. They give no moments and no gap. This is PET-OMATPES's structure."], "in_general": "Up to four learned potentials, and not DFT, relax the crystal, its elements and its likeliest competing phases: PET-MAD 1.6 and PET-OMATPES, which learned r²SCAN, and PET-OMat and MACE-MPA-0, which learned PBE. The first that suits it gives the values. None has dispersion or tells magnetic orders apart. For nine in ten dense, nonmagnetic crystals, volume was within 1% of r²SCAN's, and energy above competing phases within 25 meV per atom. ASE relaxes each structure, and our own scripts compare their energies. A gas is taken as a solid, with a fixed correction to r²SCAN's gas in the potentials that learned that functional."}, "notes": ["potential | learned from | space group | volume (Å³ per atom) | formation energy (eV per atom) | height above the lowest mixture (meV per atom)", "Fixed settings of the potentials' relaxations of a crystal and its competing phases, unless a run says otherwise: BFGS moves the atoms and the cell together, in steps of up to 0.15 Å, until the forces are under 0.003 eV/Å or ten energies in a row lie within 0.04 meV per atom. It stops after 300 steps, or fewer in a cell of over 20 atoms, and has then settled only if its energy moved by under 2 meV per atom in the last fifth of those steps."], "caution": "Some of these results are doubtful; see the notes after them.", "values": {"volume_in_a_learned_potential_at_its_own_relaxed_structure_in_Å³_per_atom": 23.91, "formation_energy_in_a_learned_potential_at_its_own_relaxed_structures_in_eV_per_atom": -0.779, "energy_above_competing_phases_in_a_learned_potential_at_its_own_relaxed_structures_in_meV_per_atom": -35}, "structure": {"cell": {"a": 4.32, "b": 10.872, "c": 4.07}, "sites": [["Y", "4c", 0, 0.1394, 0.25], ["Ga", "4c", 0, 0.4261, 0.25]], "relaxed_in": "r²SCAN", "starting_structure": "a measured one from the Crystallography Open Database"}, "notes_on_the_results": {"notes": ["Learned potentials relaxed the crystal again, with its symmetry kept, so the structure and all values here come from their relaxations and not from DFT's. They give no moments and no gap. This is PET-OMATPES's structure.", "Relaxed YGa: space group Cmcm, 4 atoms in the primitive cell, 23.91 Å³ per atom, 5.51 g/cm³", "{\"group\": \"Cmcm\", \"cell\": {\"a\": 4.342, \"b\": 10.818, \"c\": 4.072}, \"sites\": [[\"Y\", \"4c\", 0, 0.1384, 0.25], [\"Ga\", \"4c\", 0, 0.4253, 0.25]]}", "Neighbours: Y has 7 Ga (4 at 3.05, 1 at 3.10 and 2 at 3.17 Å) and 6 Y (2 at 3.62 and 4 at 3.83 Å). Ga has 2 Ga at 2.60 Å (103° apart) and 7 Y (4 at 3.05, 1 at 3.10 and 2 at 3.17 Å).", "PET-OMATPES | r²SCAN | Cmcm | 23.91 | −0.779 | −35", "PET-OMat | PBE | Cmcm | 24.10 | −0.668 | −30", "MACE-MPA-0 | PBE | Cmcm | 24.09 | −0.684 | −38", "Each potential's energies are on its own scale. It relaxed the elements too, and the listed phases that were likeliest to compete: 9 compounds of other formulas. In PET-OMATPES the energy above these competing phases is −35 meV per atom, which is the height above the mixture.", "PET-MAD is left out, since it learned from calculations without spin. Given the above, the following numbers count as no result, and can be far off. PET-MAD gave a volume of 24.01 Å³ per atom, a formation energy of −0.780 eV per atom and a height of −32 meV per atom above the lowest mixture.", "In each potential, the lowest mixture is 69% Y₅Ga₆ (structure by analogy, space group Cmmm) and 31% Y₃Ga₂ (from the Materials Project, space group I4/mcm), by atoms.", "Relaxing the crystal took 8 steps in PET-OMATPES (from PET-MAD's result), 17 steps in PET-OMat and 13 steps in MACE-MPA-0."]}, "run_times": {"this_calculation": ["The learned potentials MACE-MPA-0, PET-MAD, PET-OMat and PET-OMATPES, relaxation in each, 14 runs: from 16 s (4 atoms) to 29 s (10 atoms) on 4 vCPUs, summing to 5.5 min."]}}